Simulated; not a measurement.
{"formula": "As2Se2S", "space_group": "C2/m", "property": "point defect", "of": {"defect": "Sn on As's site", "site": ["As", "4i", 0.1076, 0, 0.4223]}, "method": {"name": "r²SCAN+rVV10 supercell at one k-point, searched from several starting structures in PBEsol, corrected for its size, and set against HSE06's band edges", "program": "VASP 6.6.1, with our DFT code for the band edges and the permittivity, and pydefect 0.10.1 for the correction", "known_error": "Twenty donors' levels were 0.15 eV from measured ones on average, but the seven deeper than 0.1 eV were 0.4 off and the worst 1.4; formation energies were 0.5 eV off for Schottky and Frenkel pairs, nearly all in halides, and a like calculation of neutral oxygen vacancies was 0.8 eV off."}, "notes": ["Only the nearest neighbours are listed, so longer bonds may be left out."], "caution": "Some of these results are doubtful; see the notes after them.", "structure": {"cell": {"a": 13.73, "b": 3.672, "c": 9.455, "beta": 95.85}, "sites": [["As", "4i", 0.1076, 0, 0.4223], ["As", "4i", 0.2938, 0, 0.8689], ["Se", "4i", 0.2672, 0, 0.3302], ["Se", "4i", 0.4758, 0, 0.7204], ["S", "4i", 0.1431, 0, 0.9568]], "relaxed_in": "r²SCAN+rVV10", "starting_structure": "a calculated one, made by putting other elements into a structure from the Materials Project or the Crystallography Open Database and relaxing it with the learned potential PET-OMat"}, "values": {"host_band_gap_eV": 1.11, "stable_charges": [1, -1], "transition_levels": [{"charges": "+1/-1", "above_valence_band_eV": 0.24, "below_conduction_band_eV": 0.87}], "formation_energy_with_fermi_level_at_valence_band_top_eV": {"+1": 0.4, "0": 0.87, "-1": 0.88}, "formation_energy_with_fermi_level_in_mid_gap_eV": 0.32, "growth_for_these_energies": {"favours_the_defect": "most", "chemical_potentials_from_elements_at_0_K_eV": {"Sn": -1.0, "As": -0.04}, "in_equilibrium_with": ["the phases into which the crystal would decompose, in its place", "solid As₂Se₃ from the Materials Project", "solid As₂SeS₂ from our own calculations", "solid As₄S₄ from the Materials Project", "solid SnS₂ from the Materials Project"]}}, "ground_state": {"method": "r²SCAN+rVV10", "program": "our DFT code", "energy_above_hull_meV_per_atom": 36, "magnetic_order": "none"}, "notes_on_the_results": {"notes": ["Charges from +1 to −1 were calculated, in a supercell of 50 atoms whose images lie 9.5 Å apart. There, at one mean-value k-point, away from Γ, VASP relaxed ten defect structures with PBEsol, and then, with r²SCAN+rVV10, the best at each charge that the defect held. A relaxation stops, often at its first step in the second functional, once it is predicted to gain under 4 meV more in the first or 8 meV in the second, and that gain is counted. One that runs out of steps may have up to 50 meV left. The size correction (after Kumagai and Oba) uses a static permittivity of 11 to 180 by axis. Of two sites it is on the one that is lowest at a charge of −1, by 0.36 eV in PBEsol. Its other charges were started only there, and on another site its levels may differ.", "Aligned by the mean electrostatic potential, HSE06's valence-band top lies 0.15 eV below r²SCAN+rVV10's, and its conduction-band bottom 0.18 eV above r²SCAN+rVV10's, whose gap is 0.77 eV with the supercell's settings. Unless it is said below, a deep level stays put while those edges move, so its depth changes by that edge's shift.", "The level (+1/−1) takes more than one electron at once (negative U), and there the charge 0 lies 0.23 eV higher.", "At a charge of −1, it has 5 Se at 2.73 to 3.23 Å and 1 As at 3.08 Å, where As had 5 Se at 2.44 to 3.31 Å, and lies 0.3 Å off the site. At a charge of +1, it has 5 Se at 2.55 to 2.81 Å, where As had 3 Se at 2.44 to 2.49 Å, and lies 0.6 Å off the site.", "These energies put the crystal 36 meV per atom above its competing phases of other formulas, so it is taken as level with them, which narrows the chemical potentials' range or fixes them.", "With the Fermi level less than 0.23 eV below the conduction-band bottom its energy is below zero, so it would form until it had pushed the Fermi level back.", "The remaining notes are on the crystal's structure and ground state.", "Another structure of this formula, one from our own calculations in space group P1, whose strongest bonds, judged by their lengths, form layers, lies 34 meV per atom below the crystal.", "At its size, the gap in r²SCAN+rVV10 is typically 20 to 40% too narrow, by our tests, and can be under half the real one."]}, "run_times": {"this_property": ["Our DFT code, r²SCAN single point, 2 runs (10 atoms): 9 s (40 k-points) and 16 s (160 k-points) on 4 vCPUs (AMD EPYC).", "Our DFT code, r²SCAN single point with band energies (10 atoms, 108 k-points, bands at 159 k-points): 14 s on 16 vCPUs (AMD EPYC).", "Our DFT code, r²SCAN single point with band energies, 4 runs (10 atoms): from 14 s (108 k-points, bands at 20 k-points) to 19 s (96 k-points, bands at 4 k-points) on 4 vCPUs (AMD EPYC), summing to 66 s.", "Our DFT code, HSE06 single point with band energies (10 atoms, 81 k-points, bands at 10 k-points): 3.9 min on 16 vCPUs (AMD EPYC).", "Our DFT code, r²SCAN DFPT Γ-point phonons, permittivity and Born charges with their ground state (10 atoms, 108 k-points, 525-point k-mesh for the density and further k-points of its own for the field's response): 4.3 min on 16 vCPUs (AMD EPYC).", "Our DFT code, r²SCAN DFPT Γ-point phonons with their ground state (10 atoms, 432 k-points): 2.0 min on 16 vCPUs (AMD EPYC).", "pydefect, finite-size charge corrections, 9 runs: 3 to 4 s each on 4 vCPUs (AMD EPYC), summing to 31 s.", "Its runs, timed or not, include those on the perfect crystal, and any on an element, but not those behind its hull of competing phases."]}}